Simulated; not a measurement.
{"formula": "Pb2NpTeO8", "space_group": "P2_1/c", "property": "orbital make-up of the electronic states", "method": {"name": "r²SCAN, with Löwdin's projections of the states", "program": "our DFT code", "known_error": "In our tests on 61 crystals, our DFT code and VASP agreed within 0.05 eV on a centre and 1 point on a share nine times in ten, but another choice of orbitals often changes a share by 10 to 60% of itself, and typically moves a centre by 0.1 eV, or by 0.3 for an early metal's d and 0.7 for a metal's p."}, "notes": ["Our DFT code projects the states on free atoms' orbitals, made orthogonal by Löwdin's method, and our own script averages over energy, so counts and shares are approximate.", "A shell's centre is the mean energy of the middle 80% of its filled states, over all its element's atoms, and its marks are the means around their 10% and 90% points. Its count includes its share of the bonds, so a formally empty shell has one too.", "What a shell has below the lowest energy that is counted, as in the 2s bands of N, O and F, is left out, so its count can be short.", "Energies are from the valence-band top, and states are counted down to −12 eV, or −17 for Pb 6s and Te 5s. A shell may have gaps between its marks, so its centre is a mean and needn't be a level. Weight in a distant band can pull a mark far out, and the centre too.", "In reality the 5f states of Np are much changed by spin–orbit coupling and by correlation, which are left out, so their figures are only a rough guide.", "The shares of the highest filled and the lowest empty state are means over any states that are degenerate with them. Those within 0.3 eV can differ, since a flatter band nearby can outweigh that state.", "The rest of the states lies in shells that aren't named, such as most elements' outer s, or in no orbital, as between the atoms. Most metals' empty p shells aren't projected on, so their neighbours' counts and shares take in part of that weight.", "The d shell of Np is wide enough to take in part of the neighbours' states, so its weight in the filled states can be too high.", "These states are calculated without spin–orbit coupling, which would split Pb 6p and Te 5p.", "The remaining notes are on the crystal's structure and ground state.", "A partly filled 5f shell has several states in r²SCAN, and a calculation can end in one that is up to 0.1 eV per atom above the lowest, with another gap and another ranking of the magnetic orders.", "The ground state's moments on neptunium are the spins alone, without the orbital moments that spin–orbit coupling brings. The real moments on neptunium, and their order, may be quite different, or they may vanish.", "r²SCAN puts the filled 5f levels of neptunium too high and the empty ones too low, so the real gap may be much wider than r²SCAN's, as it was by 1.5 to 2 eV in our tests of three dioxides.", "With spin–orbit coupling a gap in r²SCAN is usually too narrow, so it needn't be nearer the real one than the gap without.", "r²SCAN can choose the wrong magnetic order, or give one to a crystal that really has none."], "caution": "The crystal's structure or ground state is in some doubt; see the notes after the results.", "structure": {"cell": {"a": 5.754, "b": 7.787, "c": 7.929, "beta": 90.53}, "sites": [["Pb", "4e", 0.4954, 0.1663, 0.687], ["Np", "2a", 0, 0, 0], ["Te", "2c", 0, 0, 0.5], ["O", "4e", 0.1102, 0.0274, 0.7322], ["O", "4e", 0.1297, 0.7312, 0.9959], ["O", "4e", 0.2922, 0.0653, 0.0639], ["O", "4e", 0.2982, 0.0822, 0.4335]], "relaxed_in": "r²SCAN", "starting_structure": "a guess, made by putting other elements into another crystal's structure, and relaxing or resizing it with learned potentials"}, "values": {"filled_shells": {"Pb 6s": {"electrons_per_atom": 1.9, "centre_eV": -5.4, "lower_mark_eV": -7.4, "upper_mark_eV": -0.8}, "Pb 6p": {"electrons_per_atom": 0.9, "centre_eV": -3.1, "lower_mark_eV": -5.3, "upper_mark_eV": -1.1}, "Np 6d": {"electrons_per_atom": 1.7, "centre_eV": -3.96, "lower_mark_eV": -6.4, "upper_mark_eV": -2.1}, "Np 5f": {"electrons_per_atom": 3.6, "centre_eV": -1.72, "lower_mark_eV": -3.8, "upper_mark_eV": 0.0}, "Te 5s": {"electrons_per_atom": 0.7, "centre_eV": -9.6, "lower_mark_eV": -11.1, "upper_mark_eV": -8.3}, "Te 5p": {"electrons_per_atom": 1.2, "centre_eV": -5.56, "lower_mark_eV": -6.1, "upper_mark_eV": -4.1}, "O 2p": {"electrons_per_atom": 4.7, "centre_eV": -2.74, "lower_mark_eV": -5.7, "upper_mark_eV": -1.0}}, "shares_within_0.3_eV_of_the_valence_band_top_percent": {"Np 5f": 97, "O 2p": 2}, "shares_within_0.3_eV_of_the_conduction_band_bottom_percent": {"Np 5f": 87, "O 2p": 8, "Te 5s": 1, "Pb 6p": 1, "the rest": 2}, "shares_of_the_highest_filled_state_percent": {"Np 5f": 98, "O 2p": 2}, "shares_of_the_lowest_empty_state_percent": {"Np 5f": 81, "O 2p": 12, "Te 5s": 3, "Pb 6p": 1, "the rest": 3}, "other_spins_edge_below_the_valence_band_top_eV": 0.24, "other_spins_edge_above_the_conduction_band_bottom_eV": 0.15, "top_and_bottom_have_opposite_spins": false}, "ground_state": {"method": "r²SCAN", "program": "our DFT code", "energy_above_hull_meV_per_atom": 0, "magnetic_order": "ferromagnetic", "kind_of_order_is_decided_in_this_method": false}, "notes_on_the_results": {"notes": ["The remaining notes are on the crystal's structure and ground state.", "The magnetic order is undecided, since the lowest states are too close to rank with confidence.", "The gap depends on the order: in r²SCAN and on the same k-points, another state, with opposed spins and no net moment, has a gap that is 0.07 eV wider."]}, "run_times": {"this_property": ["Our DFT code, r²SCAN single point with density of states (24 atoms, 80 k-points, 490-point k-mesh for the density of states, spin-polarised): 4.0 min on 16 vCPUs (Intel Xeon)."]}}